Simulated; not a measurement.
{"formula": "Y2GeO5", "space_group": "Pnma", "property": "band gap under pressure", "method": {"name": "r²SCAN, from cells of slightly less and more volume with the shape and atoms relaxed, at 0 K", "program": "dft", "known_error": "In our tests of r²SCAN on nine mostly stiff crystals without moments, the gap's dE/d ln V was on average 1.0 eV from the measured one and its dE/dP 7 meV per GPa, though a soft crystal's error per GPa can be many times that."}, "notes": ["The remaining notes are on the crystal's structure and ground state.", "The gap in r²SCAN is typically 20 to 30% too narrow, by our tests."], "structure": {"cell": {"a": 10.272, "b": 3.696, "c": 11.009}, "sites": [["Y", "4c", 0.107, 0.25, 0.2189], ["Y", "4c", 0.1365, 0.25, 0.5552], ["Ge", "4c", 0.1781, 0.25, 0.877], ["O", "4c", 0.0123, 0.25, 0.8437], ["O", "4c", 0.224, 0.25, 0.0352], ["O", "4c", 0.2609, 0.25, 0.7305], ["O", "4c", 0.2689, 0.25, 0.3794], ["O", "4c", 0.4918, 0.25, 0.1049]], "relaxed_in": "r²SCAN", "starting_structure": "a calculated one from the Alexandria database"}, "values": {"gap_slope_with_pressure_meV_per_GPa": 39.7, "gap_slope_with_log_volume_eV": -6.01, "least_direct_gap_slope_with_log_volume_eV": -6.44, "hydrostatic_bulk_modulus_GPa": 151}, "ground_state": {"method": "r²SCAN", "program": "dft", "energy_above_hull_meV_per_atom": 0, "band_gap_eV": 4.29, "magnetic_order": "none"}, "notes_on_the_results": {"notes": ["With 2% less and more volume (steps of 0.02 in ln V), and the shape and atoms relaxed, the pressure changes by +3.16 and −2.90 GPa, which is a bulk modulus of 151 GPa. Each 1% of volume changes a by 0.41%, b by 0.27% and c by 0.32%.", "The r²SCAN gap changes by +122 meV when squeezed and by −118 meV when stretched, so dE/d ln V is −6.01 eV and dE/dP is 39.7 meV per GPa.", "The least direct gap changes by +131 meV when squeezed and by −127 meV when stretched, so its dE/d ln V is −6.44 eV and its dE/dP is 42.5 meV per GPa."]}, "run_times": {"this_property": ["r²SCAN relaxation in a fixed cell, 6 runs (32 atoms, 96 k-points): from 19 s (2 steps) to 37 s (5 steps) on 16 vCPUs (AMD EPYC), summing to 3.1 min.", "r²SCAN single point with band energies, 3 runs (32 atoms, 24 k-points, bands at 37 k-points): 12 to 15 s each on 16 vCPUs (AMD EPYC), summing to 42 s.", "Together these used 61 vCPU-minutes."]}}